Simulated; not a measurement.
{"formula": "K2TeI2Cl4", "space_group": "I4/m", "property": "relaxed structure and formation energy", "method": {"name": "r²SCAN+rVV10", "program": "dft", "known_error": "On compounds with a large volume per atom in our tests, it missed measured formation enthalpies by 0.06 eV per atom and volumes by 1.7% on average. Its competing phases and elements may have used any of our builds. Put on one zero, their energies agreed within 0.13 meV per atom in nine of ten, but about one magnetic run in fifty ended in another state."}, "notes": ["A learned potential took the relaxation's first steps, and DFT finished it. No distortion of lower symmetry was looked for, except any that an order of spins or orbitals brings, so the crystal may be unstable against one.", "The values with spin–orbit coupling rest on a further run, with no atom moved. All the others leave it out.", "The hull is built from a list of measured and predicted phases of these elements, in the same method. Most of those were relaxed by a learned potential and then loosely by DFT, which in a few left the potential's cell as it was.", "The formation energy is relative to bcc K, trigonal Te, solid I₂ and Cl₂ molecules.", "Our list of phases has no other structure of this formula, so none was compared.", "The gap of a halide in r²SCAN+rVV10 is typically 25 to 35% too narrow, by our tests.", "With spin–orbit coupling a gap in r²SCAN+rVV10 is usually too narrow, so it needn't be nearer the real one than the gap without."], "values": {"formation_energy_eV_per_atom": -1.286, "energy_above_hull_meV_per_atom": 20, "cohesive_energy_eV_per_atom": 2.67, "band_gap_eV": 2.05, "gap_is_direct": false, "least_direct_gap_eV": 2.44, "density_g_per_cm3": 3.37, "volume_Å3_per_atom": 32.91, "magnetic_order": "none", "formation_energy_with_spin_orbit_eV_per_atom": -1.277, "band_gap_with_spin_orbit_eV": 1.93, "least_direct_gap_with_spin_orbit_eV": 2.28, "dimensions_of_bonding": 3, "is_polar": false, "nearest_neighbours_Å": {"Te–Cl": 2.55, "Te–I": 2.94, "K–Cl": 3.27}, "neighbours": {"K": "4 Cl at 3.27 Å and 4 I at 3.71 Å", "Te": "4 Cl at 2.55 Å and 2 I at 2.94 Å [TeCl₄I₂ octahedron]", "I": "1 Te at 2.94 Å and 4 K at 3.71 Å", "Cl": "1 Te at 2.55 Å and 2 K at 3.27 Å"}, "lowest_mixture_of_other_formulas": [{"formula": "K2TeCl6", "space_group": "P2_1/c", "share_of_atoms": 0.5, "formation_energy_eV_per_atom": -1.523, "structure_is_by_analogy": true}, {"formula": "TeI4", "space_group": "Pnma", "share_of_atoms": 0.278, "formation_energy_eV_per_atom": -0.13, "structure_is_from": "the Materials Project"}, {"formula": "KCl", "space_group": "Fm-3m", "share_of_atoms": 0.222, "formation_energy_eV_per_atom": -2.288, "structure_is_from": "the Materials Project"}], "energy_above_that_mixture_meV_per_atom": 20}, "structure": {"cell": {"a": 7.403, "c": 10.808}, "sites": [["K", "4d", 0, 0.5, 0.25], ["Te", "2a", 0, 0, 0], ["I", "4e", 0, 0, 0.2718], ["Cl", "8h", 0.157, 0.3069, 0]], "relaxed_in": "r²SCAN+rVV10", "before_relaxation": {"source": "a calculated one, made by putting other elements into a structure from the Materials Project or the Crystallography Open Database and relaxing it with the learned potential PET-OMat", "space_group": "I4/m", "cell": {"a": 7.824, "c": 11.064}, "sites": [["K", "4d", 0, 0.5, 0.25], ["Te", "2a", 0, 0, 0], ["I", "4e", 0, 0, 0.2684], ["Cl", "8h", 0.1301, 0.3016, 0]]}}, "notes_on_the_results": {"notes": ["No moments survive from a start with parallel spins.", "The band gap is indirect, from the zone-boundary point k = (0, 0, 1) to the zone-boundary point k = (0.5, 0, 0.5). The least direct gap lies at the zone-boundary point k = (0.5, 0, 0.5). Here k is in the reciprocal axes of the conventional cell."]}, "run_times": {"relaxation_and_ground_state": ["r²SCAN+rVV10 single point, 2 runs (9 atoms, 3×3×3 k-mesh): 7 s (spin-polarised) and 7 s on 4 vCPUs (Intel Xeon Platinum 8488C).", "r²SCAN+rVV10 single point (9 atoms, 5×5×5 k-mesh): 6 s on 16 vCPUs (AMD EPYC).", "r²SCAN+rVV10 relaxation (9 atoms, 3×3×3 k-mesh, 6 steps): 23 s on 4 vCPUs (Intel Xeon Platinum 8259CL).", "r²SCAN+rVV10 single point with band energies (9 atoms, 3×3×3 k-mesh, bands at 55 k-points): 5 s on 16 vCPUs (AMD EPYC).", "r²SCAN+rVV10 single point with band energies (9 atoms, 3×3×3 k-mesh, bands at 29 k-points): 12 s on 4 vCPUs (Intel Xeon Platinum 8488C).", "r²SCAN+rVV10+SOC single point with band energies (9 atoms, 3×3×3 k-mesh, bands at 10 k-points): 10 s on 4 vCPUs (Intel Xeon 6975P-C).", "r²SCAN+rVV10+SOC single point with band energies (9 atoms, 3×3×3 k-mesh, with a search for the band edges over many further k-points): 5 s on 16 vCPUs (AMD EPYC).", "Together these used 8.2 vCPU-minutes."]}}